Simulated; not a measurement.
{"formula": "Pb2ZrTiO6", "space_group": "R3m", "property": "point defect", "of": {"defect": "Ta on Pb's site", "site": ["Pb", "3a", 0, 0, 0]}, "method": {"name": "r²SCAN supercell at one k-point, searched from several starting structures in PBEsol, relaxed in VASP, given its energies by single points in our DFT code, corrected for its size, and set against HSE06's band edges, with VASP's changes of energy in a larger supercell of 130 atoms", "program": "VASP 6.6.1 for the supercells' structures, with our DFT code for their energies, our DFT code for the band edges and the permittivity, and pydefect 0.10.1 for the correction", "known_error": "Twenty-nine levels of Ti to Cu, nearly all in tetrahedral semiconductors, were 0.2 eV from measured ones on average, but both in gaps of over 3.5 eV were 0.8 too high; formation energies were 0.5 eV off for Schottky and Frenkel pairs, nearly all in halides, and a like calculation of neutral oxygen vacancies was 0.8 eV off; those tests had no larger supercell and no 4d or 5d guest. All those tests but the oxygen vacancies' had VASP's energies for the supercells, and not our DFT code's. The cells weren't relaxed again in our DFT code, which would usually change the energies only slightly. A capture's relaxation and emission peak are more sensitive to that."}, "notes": ["Spin–orbit coupling is left out, though it is strong in the 5d shell of Ta, so any level or spin that involves that shell is less sure.", "The remaining notes are on the crystal's structure and ground state.", "In a wide-gap oxide of Ti, V, Nb, Ta, Mo or W, the gap in r²SCAN is typically 0 to 15% below the measured edge of absorption, by our tests."], "caution": "Some of these results are doubtful; see the notes after them.", "values": {"host_band_gap_eV": 3.88, "stable_charges": [3, 2, 1, 0], "further_charges_may_be_stable": true, "transition_levels": [{"charges": "+3/+2", "above_valence_band_eV": 3.22, "below_conduction_band_eV": 0.66, "kind": "electron localised at the defect"}, {"charges": "+2/+1", "above_valence_band_eV": 3.34, "below_conduction_band_eV": 0.55}, {"charges": "+1/0", "above_valence_band_eV": null, "below_conduction_band_eV": null}], "formation_energy_with_fermi_level_at_valence_band_top_eV": {"+3": -3.44, "+2": -0.23, "+1": 3.11, "0": null}, "formation_energy_with_fermi_level_in_mid_gap_eV": 2.38, "growth_for_these_energies": {"favours_the_defect": "most", "chemical_potentials_from_elements_at_0_K_eV": {"Ta": -5.24, "Pb": 0.0}, "in_equilibrium_with": ["the phases into which the crystal would decompose, in its place", "elemental Pb", "solid PbO from the Materials Project", "solid ZrO₂ from the Materials Project", "solid Pb₄Zr₂Ta₂O₁₃ (structure by analogy)"]}, "unpaired_electrons": {"+3": 0, "+2": 1, "+1": 0}, "capture_of_a_carrier": {"charge_before": 2, "captures": "hole", "zero_phonon_line_eV": 3.22, "relaxation_energy_eV": 0.88, "mean_phonon_energy_meV": 67, "huang_rhys_factor": null, "classical_barrier_to_nonradiative_capture_eV": 1.56, "emission_peak_if_radiative_eV": 2.34, "emission_width_at_300_K_eV": 0.62}}, "structure": {"cell": {"a": 5.735, "c": 14.245}, "sites": [["Pb", "3a", 0, 0, 0], ["Pb", "3a", 0, 0, 0.4975], ["Zr", "3a", 0, 0, 0.7296], ["Ti", "3a", 0, 0, 0.2297], ["O", "9b", 0.1667, 0.8333, 0.2936], ["O", "9b", 0.1768, 0.8232, 0.7987]], "relaxed_in": "r²SCAN", "starting_structure": "a calculated one from the Materials Project"}, "ground_state": {"method": "r²SCAN", "program": "our DFT code", "energy_above_hull_meV_per_atom": 31, "magnetic_order": "none"}, "notes_on_the_results": {"notes": ["Charges from +3 to +1 were calculated, in a supercell of 60 atoms whose images lie 10.0 Å apart. There, at one mean-value k-point, away from Γ, VASP relaxed a range of defect structures with PBEsol, and then, with r²SCAN, the best at each charge that the defect held. A relaxation stops, often at its first step in the second functional, once it is predicted to gain under 4 meV more in the first or 8 meV in the second, and that gain is counted. One that runs out of steps may have up to 50 meV left. The size correction (after Kumagai and Oba) uses a static permittivity of 30 to 171 by axis. Each of two sites of Pb had its own search through the charges. The numbers here are for the site Pb1, on which the defect costs least in PBEsol at a charge of +3.", "Aligned by the mean electrostatic potential, HSE06's valence-band top lies 0.43 eV below r²SCAN's, and its conduction-band bottom 0.46 eV above r²SCAN's, whose gap is 2.99 eV with the supercell's settings. These values leave out spin–orbit coupling, which narrows the ground state's gap by 0.04 eV. Unless it is said below, a deep level stays put while those edges move, so its depth changes by that edge's shift.", "The formation energies and levels are from single points in our DFT code with r²SCAN, at the same k-point, on the structures that VASP relaxed: the perfect cell's and the defect's at charges of +3, +2 and +1, and also as the trapped electron distorts it. The elements' energies are our DFT code's too, as the chemical potentials are. The structures, the spins, the orbitals that decide which states count, the band masses, the changes in the larger supercell and the relaxation that follows a capture are VASP's. So are r²SCAN's own gap and band edges above, and the energy by which the perfect crystal traps a carrier, which therefore compares only roughly with the energies here. The further structures were compared by VASP's energies too. Any other structure's energy is VASP's, plus the two codes' difference at the nearest of those charges.", "With r²SCAN, VASP also relaxed the states that are stable or nearly so in a larger supercell, of 130 atoms whose images lie 12.8 Å apart, and corrected them likewise. That changed their energies by −0.05 eV at +3, −0.22 eV at +2, +0.04 eV at +2 with the electron trapped, −0.04 eV at +2 with the electron trapped in another way and +0.26 eV at +1. The results include those changes, while the structures, the relaxation that follows a capture and any other state's energy are the first cell's. Counting from the valence-band top, the first cell alone gave (+3/+1) at 3.12 eV; (+1/0) not settled. A still larger cell might move (+2/+1) by up to as much again, either way.", "At the level (+3/+2) the electron is localised on a single Ti (one with 6 O neighbours). Its energy is taken from the orbital that it fills, in the distorted cell with that orbital empty, since r²SCAN would spread it out, and moves with the conduction-band bottom from r²SCAN to HSE06. The level (+1/0) isn't settled: at a charge of 0, its electron might trap itself in so polar a crystal, and no distortion that would trap it was calculated. It isn't known whether the defect can turn negative.", "At a charge of +3, it has 6 O at 1.90 to 2.15 Å, where Pb had 9 O at 2.44 to 2.92 Å (of which 3 O are now 3.60 to 3.89 Å away), and lies 0.8 Å off the site, and 3 O atoms have moved 0.7 to 0.9 Å towards the defect's site. At a charge of +1, it has 4 O at 1.94 to 1.97 Å, where Pb had 9 O at 2.44 to 2.92 Å (of which 7 O are now 3.32 to 4.05 Å away), and lies 1.6 Å off the site. At a charge of +2 the defect has the localised electron. 84% of its orbital is on one Ti. The Ti's 6 bonds to O, of 1.84 to 2.15 Å, change by between −0.08 and +0.31 Å. The Ti moves 0.20 Å relative to those neighbours.", "These energies put the crystal 31 meV per atom above its competing phases of other formulas, so it is taken as level with them, which narrows the chemical potentials' range or fixes them.", "At a charge of +2 the defect can capture a hole from the valence-band top, which frees 3.22 eV. The atoms then move, and give 0.88 eV to phonons, so the emission peaks at 2.34 eV. Of that relaxation, 0.32 eV is the correction for the cell's size, mostly for the ions' polarisation beyond it. The motion and its forces are only those within the cell. By the forces that set off that motion, the phonons' mean energy is 67 meV, and so the Huang–Rhys factor is 13. That makes the band 0.57 eV wide at half its height in the cold, and 0.62 eV at 300 K. The two states' parabolas cross 1.6 eV up, which is the classical barrier to capture without light. Any error in HSE06's gap passes into these energies. Stiff modes rule the phonons' mean energy, and far softer ones may rule the atoms' motion, so that Huang–Rhys factor can't be trusted. This isn't the light of a transition within Ta's own d or f shells, which wasn't calculated. In our tests in GaN, this method's emission peaks were 0.15 to 0.9 eV too low.", "Where Ta has a partly filled d or f shell, its levels are less sure, since r²SCAN misplaces such a shell. As a check, the structure that traps the electron was relaxed in r²SCAN without it, at a charge of +3. It ended 0.01 eV below the state that is counted, or 0.03 eV below it with the size correction. The values leave that gain out.", "The levels on the other site are only for information, and are from r²SCAN's energies in the first supercell, counted from HSE06's valence-band top. On Pb2 it costs 0.09 eV more in mid-gap, and has (+3/+2) at 3.03 eV; (+2/+1) at 3.18 eV; (+1/0) not settled. So a lower state on another site may have been missed.", "These further numbers aren't settled. With a calculated band mass of 2.4 free-electron masses, a hydrogen-like model would bind the electron at a charge of 0 by under 0.01 eV.", "By this method an electron also traps itself in the perfect crystal, by 0.39 eV, so no more than the rest of its depth binds it to the defect.", "These numbers aren't settled, and are only for information. With the Fermi level at the valence-band top, the formation energy came out at 6.99 eV or less at a charge of 0. A bound isn't a run's energy, but that of the next charge with a weakly bound carrier added.", "O₂ is taken as no richer than at 1000 K and 1 bar, and all else is at 0 K. With the Fermi level less than 1.15 eV above the valence-band top its energy is below zero, so it would form until it had pushed the Fermi level back.", "The charge +2 is stable by only 0.06 eV, which is within this method's error, so it may not be stable at all. Each charge's spin was chosen at a k-point that splits degenerate levels, and in PBEsol unless another came close there, so a higher one may be the true one. Only the nearest neighbours are listed, so longer bonds may be left out. An element's sites are numbered in the order in which the structure lists them. In such a compound of Pb and Ti, HSE06's gap may be too wide as well as too narrow, and the levels' depths err with it. The edges' error also passes into the formation energies of charged states, and of those with a shallow or localised carrier.", "The remaining notes are on the crystal's structure and ground state.", "Another structure of this formula, one from the Materials Project in space group P4mm, lies 10 meV per atom below the crystal."]}, "run_times": {"this_property": ["Our DFT code, r²SCAN single point, 6 runs: from 6 s (10 atoms, 4×4×4 k-mesh) to 39 s (60 atoms, 1 k-point, spin-polarised, charged cell) on 4 vCPUs, summing to 2.2 min.", "Our DFT code, HSE06 single point with band energies (10 atoms, 50 k-points, bands at 3 k-points): 34 s on 16 vCPUs (AMD EPYC).", "Our DFT code, r²SCAN single point with band energies, 2 runs (10 atoms, 5×5×5 k-mesh): 7 s (bands at 4 k-points) and 36 s (bands at 16 k-points) on 4 vCPUs.", "Our DFT code, r²SCAN DFPT Γ-point phonons, permittivity and Born charges with their ground state (10 atoms, 4×4×4 k-mesh, further k-points of its own for the field's response): 17 s on 16 vCPUs (AMD EPYC).", "Our DFT code, r²SCAN DFPT Γ-point phonons with their ground state (10 atoms, 320 k-points): 36 s on 16 vCPUs (AMD EPYC).", "pydefect, finite-size charge corrections, 59 runs: 2 to 9 s each on 4 vCPUs, summing to 4.0 min.", "Its runs, timed or not, include those on the perfect crystal, and any on an element, but not those behind its hull of competing phases."]}}